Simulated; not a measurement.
{"formula": "Sr3Cu2TaO9", "space_group": "P-3m1", "property": "plasma frequency and Fermi velocity", "method": {"name": "r²SCAN", "program": "The DFT code and BoltzTraP2 26.3.1", "known_error": "In our tests on 28 metals, its plasma frequencies missed the measured ones by 13% in the median and were mostly too high, most of all in the magnets Fe and FeSn, at 1.7 and 2.6 times the measured."}, "notes": ["BoltzTraP2 interpolated the bands from 1103 irreducible k-points. The sums over the Fermi surface are at 300 K, without spin–orbit coupling. The plasma frequency is Drude's, unscreened. All electrons are taken to have one mean free path λ, which isn't calculated. Correlations that make electrons heavier are left out.", "These are the figures of the magnetic order that is given, and can change much with that order.", "The remaining notes are on the crystal's structure and ground state.", "Without a U, r²SCAN can turn an insulating oxide or halide with moments into a metal.", "r²SCAN can give a metal moments that are too large, or that the real one lacks, and can choose the wrong order."], "values": {"plasma_frequency_eV": 1.92, "rms_fermi_velocity_1e5_m_per_s": 2.22, "resistivity_times_mean_free_path_1e-16_ohm_m2": 32.3, "lowest_plasma_frequency_eV": 1.79, "highest_plasma_frequency_eV": 1.98, "resistivity_times_mean_free_path_along_best_axis_1e-16_ohm_m2": 30.7, "resistivity_times_mean_free_path_along_worst_axis_1e-16_ohm_m2": 36.1}, "structure": {"cell": {"a": 5.504, "c": 6.756}, "sites": [["Sr", "1a", 0, 0, 0], ["Sr", "2d", "1/3", "2/3", 0.3143], ["Cu", "2d", "1/3", "2/3", 0.8376], ["Ta", "1b", 0, 0, 0.5], ["O", "3e", 0.5, 0, 0], ["O", "6i", 0.1674, 0.8326, 0.6686]], "relaxed_in": "r²SCAN", "starting_structure": "a calculated one from the Alexandria database"}, "ground_state": {"method": "r²SCAN", "program": "dft", "energy_above_hull_meV_per_atom": 73, "magnetic_order": "antiferromagnetic"}, "notes_on_the_results": {"notes": ["The plasma frequency is 1.98 eV in the ab plane and 1.79 along c, with a root mean square of 1.92. On their own k-mesh, these sums have 0.34 states per eV and atom at the Fermi level.", "The resistivity times λ is 30.7 × 10⁻¹⁶ Ω m² in the ab plane and 36.1 along c, with a harmonic mean of 32.3."]}, "run_times": {"this_property": ["r²SCAN single point with band energies, 13 runs (30 atoms, 243 k-points, spin-polarised): from 40 s (bands at 276 k-points) to 6.6 min (bands at 320 k-points) on 16 vCPUs, summing to 26 min.", "BoltzTraP2, band interpolation and Boltzmann transport, 5 runs (30 atoms): from 4 s (22 bands, 69 irreducible k-points) to 22 s (22 bands, 1,103 irreducible k-points) on 4 vCPUs (AMD EPYC), summing to 50 s.", "Together these used 7.0 vCPU-hours."]}}